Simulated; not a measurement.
{"formula": "Sc2CrAgC", "space_group": "P4/mmm", "property": "plasma frequency and Fermi velocity", "method": {"name": "r²SCAN", "program": "The DFT code and BoltzTraP2 26.3.1", "known_error": "In our tests on 28 metals, its plasma frequencies missed the measured ones by 13% in the median and were mostly too high, most of all in the magnets Fe and FeSn, at 1.7 and 2.6 times the measured."}, "notes": ["BoltzTraP2 interpolated the bands from 576 irreducible k-points. The sums over the Fermi surface are at 300 K, without spin–orbit coupling. The plasma frequency is Drude's, unscreened. All electrons are taken to have one mean free path λ, which isn't calculated. Correlations that make electrons heavier are left out.", "These are the figures of the magnetic order that is given, and can change much with that order.", "The remaining notes are on the crystal's structure and ground state.", "r²SCAN puts the magnetic metals Cr, Fe and Co too low in energy beside many of their compounds, so one that has been made can seem unstable, most of all where that element is among its competing phases.", "r²SCAN can give a metal moments that are too large, or that the real one lacks, and can choose the wrong order."], "structure": {"cell": {"a": 4.606, "c": 3.867}, "sites": [["Sc", "2e", 0, 0.5, 0.5], ["Cr", "1a", 0, 0, 0], ["Ag", "1c", 0.5, 0.5, 0], ["C", "1b", 0, 0, 0.5]], "relaxed_in": "r²SCAN", "starting_structure": "a calculated one from the Alexandria database"}, "values": {"plasma_frequency_eV": 3.09, "rms_fermi_velocity_1e5_m_per_s": 3.98, "resistivity_times_mean_free_path_1e-16_ohm_m2": 22.4, "lowest_plasma_frequency_eV": 2.64, "highest_plasma_frequency_eV": 3.82, "resistivity_times_mean_free_path_along_best_axis_1e-16_ohm_m2": 14.7, "resistivity_times_mean_free_path_along_worst_axis_1e-16_ohm_m2": 30.2, "spin_polarisation_of_current_percent": -3}, "ground_state": {"method": "r²SCAN", "program": "dft", "energy_above_hull_meV_per_atom": 58, "magnetic_order": "ferromagnetic"}, "notes_on_the_results": {"notes": ["The plasma frequency is 2.64 eV in the ab plane and 3.82 along c, with a root mean square of 3.09.", "The resistivity times λ is 30.2 × 10⁻¹⁶ Ω m² in the ab plane and 14.7 along c, with a harmonic mean of 22.4.", "The mean plasma frequency is 2.15 eV for the majority spin and 2.21 eV for the minority spin, which add in squares. In these sums the two spins have 0.22 and 0.16 states per eV and atom, with root-mean-square velocities of 3.67 and 4.36 × 10⁵ m/s. With one relaxation time, the current's spin polarisation is 3%, in favour of the minority spin."]}, "run_times": {"this_property": ["r²SCAN single point with band energies (5 atoms, 1,024 k-points, bands at 100 k-points, spin-polarised): 28 s on 4 vCPUs (Intel Xeon).", "r²SCAN single point with band energies, 4 runs (5 atoms, 1,024 k-points, spin-polarised): from 8 s (bands at 236 k-points) to 13 s (bands at 320 k-points) on 16 vCPUs (AMD EPYC), summing to 44 s.", "BoltzTraP2, band interpolation and Boltzmann transport, 3 runs (5 atoms, 9 bands): from 7 s (100 irreducible k-points) to 7 s (576 irreducible k-points) on 4 vCPUs (Intel Xeon), summing to 21 s.", "Together these used 15 vCPU-minutes."]}}